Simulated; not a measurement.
{"formula": "TaMo3Se2S6", "space_group": "Pmm2", "property": "plasma frequency and Fermi velocity", "method": {"name": "r²SCAN+rVV10", "program": "The DFT code and BoltzTraP2 26.3.1", "known_error": "In our tests on 28 metals, its plasma frequencies missed the measured ones by 13% in the median and were mostly too high, most of all in the magnets Fe and FeSn, at 1.7 and 2.6 times the measured."}, "notes": ["BoltzTraP2 interpolated the bands from 175 irreducible k-points. The sums over the Fermi surface are at 300 K, without spin–orbit coupling. The plasma frequency is Drude's, unscreened. All electrons are taken to have one mean free path λ, which isn't calculated. Correlations that make electrons heavier are left out."], "values": {"plasma_frequency_eV": 1.63, "rms_fermi_velocity_1e5_m_per_s": 3.02, "resistivity_times_mean_free_path_1e-16_ohm_m2": 56.3, "lowest_plasma_frequency_eV": 1.0, "highest_plasma_frequency_eV": 2.14, "resistivity_times_mean_free_path_along_best_axis_1e-16_ohm_m2": 32.0, "resistivity_times_mean_free_path_along_worst_axis_1e-16_ohm_m2": 172}, "structure": {"cell": {"a": 3.251, "b": 12.457, "c": 5.629}, "sites": [["Ta", "1a", 0, 0, 0], ["Mo", "1b", 0, 0.5, 0.3292], ["Mo", "1c", 0.5, 0, 0.5049], ["Mo", "1d", 0.5, 0.5, 0.8414], ["Se", "2h", 0.5, 0.3664, 0.5026], ["S", "2g", 0, 0.1231, 0.3398], ["S", "2g", 0, 0.3767, 0.0016], ["S", "2h", 0.5, 0.1253, 0.8336]], "relaxed_in": "r²SCAN+rVV10", "starting_structure": "a calculated one, made by putting other elements into a structure from the Materials Project or the Crystallography Open Database and relaxing it with the learned potential PET-OMat"}, "ground_state": {"method": "r²SCAN+rVV10", "program": "dft", "energy_above_hull_meV_per_atom": 3, "magnetic_order": "none"}, "notes_on_the_results": {"notes": ["The plasma frequency is 2.14 eV along c, 1.55 along a and 1.00 along b, with a root mean square of 1.63. On their own k-mesh, these sums have 0.21 states per eV and atom at the Fermi level.", "The resistivity times λ is 32.0 × 10⁻¹⁶ Ω m² along c, 61.8 along a and 172 along b, with a harmonic mean of 56.3.", "The remaining notes are on the crystal's structure and ground state.", "The ground state's Fermi level lies about 0.9 eV below a gap of about 0.4 eV, with 1 hole between them for every 12 atoms."]}, "run_times": {"this_property": ["r²SCAN+rVV10 single point with band energies, 3 runs (12 atoms, 216 k-points): from 12 s (bands at 72 k-points) to 37 s (bands at 320 k-points) on 16 vCPUs (AMD EPYC), summing to 68 s.", "BoltzTraP2, band interpolation and Boltzmann transport, 2 runs (12 atoms, 4 bands): 2 s (72 irreducible k-points) and 2 s (175 irreducible k-points) on 4 vCPUs (AMD EPYC).", "Together these used 18 vCPU-minutes."]}}